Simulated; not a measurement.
{"formula": "LaY2Rh9", "space_group": "R-3m", "property": "orbital make-up of the electronic states", "method": {"name": "r²SCAN, with Löwdin's projections of the states", "program": "our DFT code", "known_error": "In our tests on 61 crystals, our DFT code and VASP agreed within 0.05 eV on a centre and 1 point on a share nine times in ten, but another choice of orbitals often changes a share by 10 to 60% of itself, and typically moves a centre by 0.1 eV, or by 0.3 for an early metal's d and 0.7 for a metal's p."}, "notes": ["Our DFT code projects the states on free atoms' orbitals, made orthogonal by Löwdin's method, and our own script averages over energy, so counts and shares are approximate.", "A shell's centre is the mean energy of the middle 80% of its filled states, over all its element's atoms, and its marks are the means around their 10% and 90% points. Its count includes its share of the bonds, so a formally empty shell has one too.", "Energies are from the Fermi level, and states are counted down to −12 eV, or −17 for La 5d and Y 4d. A shell may have gaps between its marks, so its centre is a mean and needn't be a level. Weight in a distant band can pull a mark far out, and the centre too.", "Densities of states are of both spins, and are converged to about 5%, except beside narrow peaks and in dips. Those at the Fermi level are averaged over about 0.1 eV, so beside a steep edge they take in its tail.", "The rest of the states lies in shells that aren't named, such as most elements' outer s, or in no orbital, as between the atoms. Most metals' empty p shells aren't projected on, so their neighbours' counts and shares take in part of that weight.", "The d shells of La and Y are wide enough to take in part of the neighbours' states, so their weight in the filled states and at the Fermi level can be too high.", "The f shell of La is empty in the free atom, so its count is mixed in from other states, and its weight in the filled states and at the Fermi level depends much on the projection."], "structure": {"cell": {"a": 5.267, "c": 26.082}, "sites": [["La", "3a", 0, 0, 0], ["Y", "6c", 0, 0, 0.1393], ["Rh", "3b", 0, 0, 0.5], ["Rh", "6c", 0, 0, 0.3328], ["Rh", "18h", 0.1666, 0.8334, 0.2501]], "relaxed_in": "r²SCAN", "starting_structure": "a calculated one from the Alexandria database"}, "values": {"filled_shells": {"La 5d": {"electrons_per_atom": 2.1, "centre_eV": -2.71, "lower_mark_eV": -4.6, "upper_mark_eV": -0.6}, "La 4f": {"electrons_per_atom": 0.2, "centre_eV": -1.83, "lower_mark_eV": -4.0, "upper_mark_eV": -0.3}, "Y 4d": {"electrons_per_atom": 1.9, "centre_eV": -2.37, "lower_mark_eV": -4.3, "upper_mark_eV": -0.7}, "Rh 4d": {"electrons_per_atom": 8.2, "centre_eV": -2.51, "lower_mark_eV": -4.5, "upper_mark_eV": -0.6}}, "states_at_the_fermi_level_per_eV_per_atom": 0.91, "mean_states_per_eV_per_atom_in_ranges_from_the_fermi_level": {"−1.5 to 0 eV": 1.44, "−0.3 to 0 eV": 1.1, "0 to 0.3 eV": 0.74, "0 to 1.5 eV": 0.67}, "shares_at_the_fermi_level_percent": {"Rh 4d": 82, "Y 4d": 5, "La 5d": 4, "La 4f": 1, "the rest": 9}, "states_at_the_fermi_level_per_eV_per_atom_of_its_element": {"La 5d": 0.41, "La 4f": 0.063, "Y 4d": 0.25, "Rh 4d": 1.0}}, "ground_state": {"method": "r²SCAN", "program": "our DFT code", "energy_above_hull_meV_per_atom": 0, "magnetic_order": "none"}, "notes_on_the_results": {"notes": ["Within 1.5 eV of the Fermi level the density of states, per eV and atom and averaged over about 0.1 eV, is highest (1.64) at −1.00 eV. Within 1.5 eV of the Fermi level it is lowest (0.30) at the upper end of that range."]}, "run_times": {"this_property": ["Our DFT code, r²SCAN single point with density of states (12 atoms, 8×8×8 k-mesh, 15×15×15 k-mesh for the density of states): 47 s on 16 vCPUs (AMD EPYC)."]}}